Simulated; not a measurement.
{"formula": "Ag2SnSe2S", "space_group": "Cmc2_1", "property": "point defect", "of": {"defect": "F on Se's site"}, "method": {"name": "r²SCAN+rVV10 supercell at one k-point, searched from several starting structures in PBEsol, corrected for its size, and set against HSE06's band edges", "program": "VASP 6.6.1, with our DFT code for the band edges and the permittivity, and pydefect 0.10.1 for the correction", "known_error": "Twenty donors' levels were 0.15 eV from measured ones on average, but the seven deeper than 0.1 eV were 0.4 off and the worst 1.4; formation energies were 0.5 eV off for Schottky and Frenkel pairs, nearly all in halides, and a like calculation of neutral oxygen vacancies was 0.8 eV off."}, "notes": ["Charges from +1 to −1 were calculated, in a supercell of 48 atoms whose images lie 10.0 Å apart. There, at one mean-value k-point, away from Γ, VASP relaxed eleven defect structures with PBEsol, and then, with r²SCAN+rVV10, the best at each charge that the defect held. A relaxation stops, often at its first step in the second functional, once it is predicted to gain under 4 meV more in the first or 8 meV in the second, and that gain is counted. One that runs out of steps may have up to 50 meV left. The size correction (after Kumagai and Oba) uses a static permittivity of 10.4 to 13.2 by axis, from our DFT code's perturbation theory with r²SCAN. That functional gives this crystal a direct gap of only 0.35 eV, so the permittivity is a rough one, from a coarse k-mesh that avoids the points of high symmetry.", "F₂ is taken as no richer than at 1000 K and 1 bar, and all else is at 0 K.", "Only the nearest neighbours are listed, so longer bonds may be left out.", "The remaining notes are on the crystal's structure and ground state.", "r²SCAN+rVV10 puts Cu's and Ag's filled d levels too high, so such a compound's gap is typically 0.6 to 1.1 eV too narrow, and can close."], "caution": "Some of these results are doubtful; see the notes after them.", "values": {"host_band_gap_eV": 0.81, "stable_charges": [1, -1], "transition_levels": [{"charges": "+1/-1", "above_valence_band_eV": 0.63, "below_conduction_band_eV": 0.18}], "formation_energy_with_fermi_level_at_valence_band_top_eV": {"+1": 0.58, "-1": 1.84}, "formation_energy_with_fermi_level_in_mid_gap_eV": 0.99, "growth_for_these_energies": {"favours_the_defect": "most", "chemical_potentials_from_elements_at_0_K_eV": {"F": -3.24, "Se": -0.19}, "in_equilibrium_with": ["the phases into which the crystal would decompose, in its place", "solid SnSe₂ from the Materials Project", "solid Ag₈SnSe₆ from the Materials Project", "solid Sn₃F₈ from the Materials Project", "solid AgSnSe₂ from the Materials Project"]}}, "structure": {"cell": {"a": 12.493, "b": 7.324, "c": 6.826}, "sites": [["Ag", "8b", 0.1465, 0.1598, 0], ["Sn", "4a", 0, 0.3315, 0.4779], ["Se", "8b", 0.1699, 0.178, 0.3801], ["S", "4a", 0, 0.3517, 0.8466]], "relaxed_in": "r²SCAN+rVV10", "starting_structure": "a calculated one from the Alexandria database"}, "ground_state": {"method": "r²SCAN+rVV10", "program": "our DFT code", "energy_above_hull_meV_per_atom": 39, "magnetic_order": "none"}, "notes_on_the_results": {"notes": ["Aligned by the mean electrostatic potential, HSE06's valence-band top lies 0.38 eV below r²SCAN+rVV10's, and its conduction-band bottom 0.22 eV above r²SCAN+rVV10's, whose gap is 0.22 eV with the supercell's settings. These values leave out spin–orbit coupling, which hardly changes the ground state's gap. Unless it is said below, a deep level stays put while those edges move, so its depth changes by that edge's shift.", "The level (+1/−1) takes more than one electron at once (negative U), and there the charge 0 lies 0.17 eV higher by a hydrogen-like estimate.", "At a charge of +1, it has 1 Sn at 1.97 Å, where Se had 1 Sn at 2.49 Å and 3 Ag at 2.61 to 2.71 Å (of which 3 Ag are now 3.38 to 3.61 Å away), and lies 0.7 Å off the site. At a charge of −1, it has 1 Sn at 2.15 Å and 2 Ag at 2.44 Å, where Se had 1 Sn at 2.49 Å and 3 Ag at 2.61 to 2.71 Å (of which 1 Ag is now 4.40 Å away), and lies 1.3 Å off the site, and one Sn atom has moved 0.9 Å towards the defect's site.", "These energies put the crystal 39 meV per atom above its competing phases of other formulas, so it is taken as level with them, which narrows the chemical potentials' range or fixes them."]}, "run_times": {"this_property": ["Our DFT code, r²SCAN single point, 2 runs (12 atoms): 26 s (36 k-points) and 39 s (120 k-points) on 4 vCPUs (Intel Xeon).", "Our DFT code, r²SCAN single point with band energies (12 atoms, 72 k-points, bands at 84 k-points): 13 s on 16 vCPUs (AMD EPYC).", "Our DFT code, r²SCAN single point with band energies, 2 runs (12 atoms): 22 s (64 k-points, bands at 4 k-points) and 36 s (72 k-points, bands at 8 k-points) on 4 vCPUs.", "Our DFT code, HSE06 single point with band energies, 2 runs (12 atoms, 60 k-points): 3.0 min (bands at 1 k-point) and 5.2 min (bands at 5 k-points) on 16 vCPUs (AMD EPYC).", "Our DFT code, HSE06 single point (12 atoms, 60 k-points): 1.9 min on 16 vCPUs (AMD EPYC).", "Our DFT code, r²SCAN DFPT permittivity and Born charges with their ground state (12 atoms, 36 k-points): 4.1 min on 16 vCPUs (AMD EPYC).", "Our DFT code, r²SCAN DFPT Γ-point phonons with their ground state (12 atoms, 36 k-points): 16 min on 16 vCPUs (AMD EPYC).", "pydefect, finite-size charge corrections, 16 runs: 2 to 5 s each on 4 vCPUs (Intel Xeon), summing to 44 s.", "Its runs, timed or not, include those on the perfect crystal, and any on an element, but not those behind its hull of competing phases."]}}